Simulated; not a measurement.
{"formula": "MgCuSb", "space_group": "F-43m", "property": "Seebeck coefficient against doping and temperature", "of": {"carriers": "holes"}, "method": {"name": "Boltzmann equation at a constant relaxation time, on r²SCAN's bands with spin–orbit coupling", "program": "The DFT code and BoltzTraP2 26.3.1", "known_error": "In our tests on six undoped semimetals at 300 K, it had the wrong sign in four, and missed the measured coefficients by 9 to 177 μV/K. In later tests with the DFT code on ScAs and WSi₂, whose bands overlap by over 1 eV, it had the right signs, and missed their small coefficients by up to 7 μV/K. Our only test on a doped crystal whose bands overlap by over 0.1 eV in r²SCAN was Cu₃SbSe₄, which is really a semiconductor, and there it missed measured coefficients by up to 340 μV/K."}, "notes": ["BoltzTraP2 interpolated the bands from 636 k-points that symmetry leaves distinct, and misses further points near the edges by about 1 meV.", "Each mass is that of one parabolic band with as many holes and the same conductivity or Seebeck coefficient. Those are of the holes alone, and count the undoped crystal's own among them.", "While one sign of carrier conducts, the coefficient depends on how the relaxation time changes with energy, and not on its length. The second set of values has scattering in proportion to the density of states, which in doped crystals missed measurements by more, nearly always falling short, and sometimes had the wrong sign. Among undoped semimetals it had the measured sign in CoSi, NbP, NbAs, TaAs and ScAs, but on r²SCAN's bands not in Fe₂VAl.", "Doping only moves the Fermi level in the static crystal's bands, which is crude at 10²¹ per cm³. Phonon drag and polarons are left out, and whether the crystal can be so doped or so heated isn't calculated."], "caution": "Some of these results are doubtful; see the notes after them.", "values": {"net_doping_per_cm3": [1e+18, 1e+19, 1e+20, 1e+21], "seebeck_coefficient_microvolt_per_K": {"300 K": [0, 0, 1, 11], "600 K": [0, 0, 2, 23], "900 K": [0, 1, 4, 33]}, "seebeck_coefficient_with_scattering_by_density_of_states_microvolt_per_K": {"300 K": [0, 0, 1, 15], "600 K": [2, 2, 4, 26], "900 K": [5, 6, 8, 31]}, "conductivity_over_relaxation_time_1e18_per_ohm_m_s": {"300 K": [90, 90, 90, 100], "600 K": [93, 93, 93, 110], "900 K": [97, 97, 97, 110]}, "undoped_seebeck_coefficient_microvolt_per_K": {"300 K": 0, "600 K": 0, "900 K": 0}, "undoped_seebeck_coefficient_with_scattering_by_density_of_states_microvolt_per_K": {"300 K": 0, "600 K": 2, "900 K": 5}, "undoped_conductivity_over_relaxation_time_1e18_per_ohm_m_s": {"300 K": 90, "600 K": 93, "900 K": 97}, "undoped_carriers_of_each_sign_per_cm3": {"300 K": 5e+20, "600 K": 5.2e+20, "900 K": 5.6e+20}, "fermi_level_below_the_valence_band_top_eV": {"300 K": [0.44, 0.44, 0.46, 0.63], "600 K": [0.44, 0.44, 0.46, 0.63], "900 K": [0.44, 0.44, 0.46, 0.63]}, "conductivity_mass_in_electron_masses": {"300 K": [0.29, 0.29, 0.3, 0.32], "600 K": [0.3, 0.3, 0.3, 0.33], "900 K": [0.3, 0.3, 0.31, 0.33]}, "seebeck_mass_in_electron_masses": {"300 K": [0.65, 0.65, 0.66, 0.78], "600 K": [0.67, 0.67, 0.68, 0.78], "900 K": [0.68, 0.69, 0.69, 0.78]}, "highest_power_factor_over_relaxation_time_1e10_W_per_m_K2_s": {"300 K": 1.4, "600 K": 5.7, "900 K": 12}, "doping_at_that_power_factor_per_cm3": {"300 K": 1e+21, "600 K": 1e+21, "900 K": 1e+21}, "seebeck_coefficient_at_that_power_factor_microvolt_per_K": {"300 K": 11, "600 K": 23, "900 K": 33}, "overlap_of_these_bands_eV": 0.73}, "structure": {"cell": {"a": 6.186}, "sites": [["Mg", "4a", 0, 0, 0], ["Cu", "4c", 0.25, 0.25, 0.25], ["Sb", "4b", 0.5, 0.5, 0.5]], "relaxed_in": "r²SCAN", "starting_structure": "a measured one from the Crystallography Open Database"}, "ground_state": {"method": "r²SCAN", "program": "dft", "energy_above_hull_meV_per_atom": 0, "magnetic_order": "none"}, "notes_on_the_results": {"notes": ["The undoped crystal's own electrons and holes change the coefficient by 10 μV/K or more up to 10²¹ per cm³ at 300 K, up to 10²¹ at 600 K and up to 10²¹ at 900 K, and the second set's often at heavier doping and lower temperature too. Those values hang on the overlap, and on giving electrons and holes the same relaxation time. r²SCAN can close a real gap. HSE06 gives these bands no gap.", "The bands have an overlap of 0.73 eV, against an overlap of 0.55 eV without spin–orbit coupling. A narrow gap or an overlap can change much with the method, and these results with it.", "Within 0.3 eV of their top, the valence bands have maxima at Γ (one valley, shared by 2 bands).", "If the real crystal has a gap, even HSE06 may leave it too narrow or closed, since the structure was relaxed without one, which can move the bonds that set it.", "The undoped values hang on the overlap, and the coefficient above all on the assumption that electrons and holes have the same relaxation time.", "The highest power factor is sought among the dopings of 10¹⁷ to 10²¹ per cm³ that give the coefficient the carriers' own sign, and leave the Fermi level within 0.5 eV of the overlap. At 300, 600 and 900 K it is still rising at one of those limits. At 300, 600 and 900 K its coefficient is under 100 μV/K in size, so the carriers' own conduction of heat would leave a poor thermoelectric."]}, "run_times": {"this_property": ["r²SCAN+SOC single point with band energies, 2 runs (3 atoms, 1,024 k-points): 17 s (bands at 35 k-points) and 25 s (bands at 143 k-points) on 4 vCPUs (AMD EPYC).", "r²SCAN+SOC single point with band energies, 2 runs (3 atoms, 1,024 k-points): 11 s (bands at 252 k-points) and 13 s (bands at 246 k-points) on 16 vCPUs (AMD EPYC).", "BoltzTraP2, band interpolation and Boltzmann transport (3 atoms, 10 bands, 636 irreducible k-points): 33 s on 4 vCPUs (Intel Xeon).", "BoltzTraP2, band interpolation and search for valleys (3 atoms, 10 bands, 636 irreducible k-points): 38 s on 4 vCPUs (AMD EPYC).", "Together these used 14 vCPU-minutes."]}}